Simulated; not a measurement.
{"property": "binding energies and charge levels of a defect pair", "host": "wurtzite GaN", "formula": "GaN", "space_group": "P6_3mc", "defect": "Be on a site of Ga next to Mg on a site of Ga", "symbol": "Be_Ga–Mg_Ga", "method": "The defects' values and the gaps are calculated by DFT, and not measured. The main ones are the hybrid HSE06's, with r²SCAN's beside them where those were obtained. The program is the DFT code, a plane-wave PAW code, at 420 eV, with one mean-value k-point in each supercell. In every functional the cell is held at r²SCAN's lattice, and the host's sites and the distances between them are r²SCAN's. At each charge r²SCAN relaxed many starts in the small cell (sites, bonds made or broken, spins and random moves), and the best of those in the main cell. HSE06 then relaxed the best few at the charges that might be stable, with further starts where a carrier might settle on one atom. Charged cells have Kumagai and Oba's correction (Phys. Rev. B 89, 195205), by our own code, with the static permittivity. Band edges are the perfect crystal's in the same functional, a hybrid's from a coarse mesh plus r²SCAN's change to a fine one, and they aren't shifted to the measured gap. As a check of the size, r²SCAN's lowest structures were relaxed again in the large cell. There is no spin–orbit coupling, dispersion term or vibrational energy. Each run's spin is collinear and fixed. Open shells with no net spin were tried only on dangling bonds in a covalent crystal, or where some moments had turned over by themselves. Holes on separate anions were mostly tried only with parallel spins, so their net spin is undecided.", "known_error": "Against 60 measured levels of pairs, most of them in Si and none a deep one in an oxide, this method's HSE06 missed by 0.09 eV on average and by at most 0.42, so close levels or spins may be in the wrong order, and 14 of the 60 came out metastable or at or beyond a band's edge. Against 18 measured binding energies HSE06 missed by 0.21 eV on average and by at most 0.74, nearly always binding too strongly. Other functionals' values weren't checked against measurements. Levels in wide-gap oxides and nitrides are probably less sure, since they move with the share of exact exchange. The large cell moved about 95% of r²SCAN's levels and bindings by 0.09 eV or less, though it tends to move a layered host's further. Searching 61 defects again, with three times the random moves, found a lower state in HSE06 for 5 of them, by 0.2 to 0.5 eV, and at 7 of 183 stable charges.", "definitions": "The two parts are nearest neighbours of their kinds of site, and an interstitial lies beside its partner or on an atom beside it. A binding energy is the separate parts' energy less the pair's, so it's positive where they attract. At a fixed charge the parts share it in the cheapest way that their counted states allow, which may leave a hole (h⁺) or an electron (e⁻) to the crystal. At a given Fermi level each has its own stable charge, and electrons come and go at that level. A neutral defect is the lowest of its neutral state and its charged ones with their carriers given to the crystal, at the band's edge or self-trapped. Each charge has the lowest sites, shape and spin that were found for it, so a level may join states on unlike sites. Levels are thermodynamic. Stable charges, structures and unlabelled values are HSE06's. A level at or just beyond an edge is of a localised state, and may lie inside the real gap, above all where HSE06's is too narrow. Another functional's values are for the same charges, from its own valence band, and may lie outside its own gap. They're left out where no such state was obtained in it, or its lowest isn't counted. A state isn't counted if a carrier has over 30% of its weight spread on the far half of the atoms, so shallow, hydrogen-like levels are missing, and such a donor or acceptor shows as charged across the gap. Nor is one in which the host breaks down at an extreme charge, by joining its anions with more holes than the parts bring or by further atoms leaving their sites, though most that have a milder charge's shape do count, as do most pairs with v_O at +2. Such states weren't searched in full. A state's energy is its cell's less the perfect cell's, with its electrons exchanged at the valence band's top and no reservoir for its atoms. Its nearest atoms are in Å from its middle. An atom's moment is the spin in its share of the cell, which can be a neighbour's dangling bond's. A small v is a vacancy.", "notes_with_values_in_HSE06_unless_they_name_another_method": ["Some of these results are doubtful; see the notes after them."], "band_gap_eV": {"HSE06": 3.2, "r2SCAN": 2.35}, "binding_energies": {"at_fixed_charge": [{"reaction": "Be_Ga(0) + Mg_Ga(0) + h⁺ → Be_Ga–Mg_Ga(+1)", "binding_eV": {"HSE06": 0.7}}, {"reaction": "Be_Ga(0) + Mg_Ga(-1) → Be_Ga–Mg_Ga(-1)", "binding_eV": {"HSE06": 0.08, "r2SCAN": 0.2}}, {"reaction": "Be_Ga(-1) + Mg_Ga(-1) → Be_Ga–Mg_Ga(-2)", "binding_eV": {"HSE06": -0.45, "r2SCAN": -0.44, "r2SCAN_in_the_large_cell": -0.45}}], "by_fermi_level_in_HSE06": [{"fermi_level": "the valence band's top", "reaction": "Be_Ga(0) + Mg_Ga(0) → Be_Ga–Mg_Ga(+1) + e⁻", "binding_eV": {"HSE06": 0.7}}, {"fermi_level": "mid-gap", "reaction": "Be_Ga(-1) + Mg_Ga(-1) → Be_Ga–Mg_Ga(-2)", "binding_eV": {"HSE06": -0.45}}, {"fermi_level": "the conduction band's bottom", "reaction": "Be_Ga(-1) + Mg_Ga(-1) → Be_Ga–Mg_Ga(-2)", "binding_eV": {"HSE06": -0.45}}], "between_neutral_defects_in_HSE06": {"binding_eV": {"HSE06": 0.25}, "with_their_carriers_in_the_crystal": []}, "further_apart_in_r2SCAN": {"charge": -2, "about": "Some pairings beyond nearest neighbours, on the nearest pair's kinds of site, each relaxed once at its spin, with no search. A negative energy means that it's bound more strongly.", "pairings": [{"sites_apart_Å": 4.5, "energy_above_the_nearest_pair_eV": {"r2SCAN": -0.14}}, {"sites_apart_Å": 4.5, "energy_above_the_nearest_pair_eV": {"r2SCAN": -0.12}}]}}, "stable_charges_in_HSE06": [1, -1, -2], "charge_transition_levels": [{"transition": "(+1/-1)", "above_valence_band_eV": {"HSE06": 0.38, "r2SCAN": -0.33, "r2SCAN_in_the_large_cell": -0.32}, "below_conduction_band_in_HSE06_eV": 2.82}, {"transition": "(-1/-2)", "above_valence_band_eV": {"HSE06": 0.93, "r2SCAN": 0.55, "r2SCAN_in_the_large_cell": 0.55}, "below_conduction_band_in_HSE06_eV": 2.26}], "levels_of_metastable_charges_between": [{"transition": "(+1/0)", "above_valence_band_eV": {"HSE06": 0.45, "r2SCAN": -0.74}, "below_conduction_band_in_HSE06_eV": 2.75}, {"transition": "(0/-1)", "above_valence_band_eV": {"HSE06": 0.31, "r2SCAN": 0.08}, "below_conduction_band_in_HSE06_eV": 2.89}], "parts_alone": {"Be_Ga": {"stable_charges_in_HSE06": [0, -1], "charge_transition_levels": [{"transition": "(0/-1)", "above_valence_band_eV": {"HSE06": 0.41, "r2SCAN": -0.09}, "below_conduction_band_in_HSE06_eV": 2.79}]}, "Mg_Ga": {"stable_charges_in_HSE06": [0, -1], "charge_transition_levels": [{"transition": "(0/-1)", "above_valence_band_eV": {"HSE06": 0.13}, "below_conduction_band_in_HSE06_eV": 3.07}]}}, "states": [{"method": "HSE06", "charge": 1, "stable_for_fermi_levels_eV": [0.0, 0.38], "net_spin_μB": 1, "structure": "One Be lies 0.34 Å from a 4-fold site of Ga, with 4 N at 1.66 to 1.91 Å. One Mg lies on a 4-fold site of Ga, with 3 N at 1.98 to 1.99 Å. Those two atoms are 3.31 Å apart. Of the host's other atoms, these have drawn together: N–N from 3.18 to 1.38 Å. Of the host's other atoms, these have drawn apart: Ga–N from 1.95 to 3.28 Å. Its largest moments, in μB, are 0.39 on N and 0.38 on N.", "energy_eV": {"HSE06": 5552.799}, "of_which_Kumagai_Oba_correction_eV": 0.058, "nearest_atoms": ["Be -0.74 -1.48 0.08", "Mg 0.74 1.48 -0.08", "N 0.53 -2.21 -0.70", "N -0.95 -1.35 1.73", "N -2.33 -1.32 -0.91", "N -1.63 -0.12 -0.91", "N 2.27 0.45 -0.78", "N 0.59 3.34 -0.77", "N 0.59 1.42 1.91"], "next_state_found": {"method": "HSE06", "higher_by_eV": {"HSE06": 0.11}, "net_spin_μB": 1, "structure": "One N lies between the sites, with 1 N at 1.38 Å, 2 Ga at 2.01 to 2.02 Å and 1 Mg at 2.02 Å. One Mg lies 0.36 Å from a 4-fold site of Ga, with 4 N at 1.93 to 2.11 Å. One Be lies 0.49 Å from a 4-fold site of Ga, with 3 N at 1.69 to 1.70 Å. A 4-fold site of N is empty, 1.05 Å from the N, 2.04 Å from the Mg and 2.44 Å from the Be. Of the host's other atoms, these have drawn apart: N–Ga from 1.95 to 3.31 Å. Its largest moments, in μB, are 0.42 on N and 0.41 on N."}}, {"method": "HSE06", "charge": 0, "stable_for_fermi_levels_eV": null, "net_spin_μB": 0, "structure": "One Be lies on a 4-fold site of Ga, with 4 N at 1.71 to 1.75 Å. One Mg lies on a 4-fold site of Ga, with 3 N at 2.00 to 2.03 Å. Those two atoms are 3.16 Å apart. Of the host's other atoms, these have drawn together: N–N from 3.18 to 1.60 Å. Of the host's other atoms, these have drawn apart: Ga–N from 1.95 to 3.08 Å.", "energy_eV": {"HSE06": 5553.251}, "of_which_Kumagai_Oba_correction_eV": 0}, {"method": "HSE06", "charge": -1, "stable_for_fermi_levels_eV": [0.38, 0.93], "net_spin_μB": 1, "structure": "One Be lies on a 4-fold site of Ga, with 4 N at 1.79 to 1.83 Å. One Mg lies on a 4-fold site of Ga, with 4 N at 2.01 to 2.21 Å. Those two atoms are 3.22 Å apart. Its largest moments, in μB, are 0.70 on N and 0.10 on N.", "energy_eV": {"HSE06": 5553.556}, "of_which_Kumagai_Oba_correction_eV": 0.28, "nearest_atoms": ["Be -0.79 -1.40 0.02", "Mg 0.79 1.40 -0.02", "N 0.68 -2.20 -0.61", "N -0.81 -1.34 1.82", "N -0.99 0.27 -0.68", "N -2.31 -2.19 -0.63", "N 2.43 0.45 -0.69", "N 0.76 1.42 2.00", "N 0.75 3.32 -0.69"], "next_state_found": {"method": "HSE06", "higher_by_eV": {"HSE06": 0.09}, "net_spin_μB": 1, "structure": "One Be lies 0.38 Å from a 4-fold site of Ga, with 3 N at 1.67 to 1.73 Å. One Mg lies on a 4-fold site of Ga, with 4 N at 2.03 to 2.08 Å. Those two atoms are 2.85 Å apart. Its largest moments, in μB, are 0.76 on N."}}, {"method": "HSE06", "charge": -2, "stable_for_fermi_levels_eV": [0.93, 3.2], "net_spin_μB": 0, "structure": "One Be lies on a 4-fold site of Ga, with 4 N at 1.75 to 1.86 Å. One Mg lies on a 4-fold site of Ga, with 4 N at 2.03 to 2.06 Å. Those two atoms are 3.11 Å apart.", "energy_eV": {"HSE06": 5554.489}, "of_which_Kumagai_Oba_correction_eV": 0.897, "nearest_atoms": ["Be -0.79 -1.34 0.00", "Mg 0.79 1.34 0.00", "N -0.85 0.30 -0.60", "N -2.28 -2.25 -0.58", "N 0.73 -2.23 -0.59", "N -0.77 -1.36 1.86", "N 2.50 0.43 -0.65", "N 0.83 1.40 2.05", "N 0.82 3.30 -0.64"]}], "search": {"charges_tried": [-4, -3, -2, -1, 0, 1, 2], "r2SCAN_relaxations_in_the_small_cell": 332, "r2SCAN_relaxations_in_the_main_cell": 25, "HSE06_relaxations": 26}, "host_crystal": {"lattice": "relaxed in r²SCAN", "primitive_cell_Å": ["3.1830 0.0000 0.0000", "-1.5915 2.7566 0.0000", "0.0000 0.0000 5.1833"], "atoms_Å": ["Ga 0.0000 1.8377 0.0001", "Ga 1.5915 0.9189 2.5917", "N 0.0000 1.8377 1.9530", "N 1.5915 0.9189 4.5447"], "static_permittivity_in_r2SCAN_xx_yy_zz": [9.6, 9.6, 10.6], "supercells": {"small": {"atoms": 72, "nearest_image_Å": 9.9}, "main": {"atoms": 156, "nearest_image_Å": 12.6, "matrix": [[3, -1, 1], [-2, -3, 2], [1, -2, -2]], "k_point": [0.23, 0.27, 0.25]}, "large": {"atoms": 312, "nearest_image_Å": 16.4}}}, "notes_on_the_results": {"notes_with_values_in_HSE06_unless_they_name_another_method": ["Be_Ga–Mg_Ga(+1) has more bonds between the host's anions than at -2, so its further holes may be held by the rearranged host as much as by the defect.", "Be_Ga–Mg_Ga(0) has another spin within 0.1 eV, so its spin is undecided."]}, "run_times": ["search of many r²SCAN relaxations, four at a time, in the small cell, 11 runs (72 atoms): 349 to 1,231 s each on 16 vCPUs (AMD EPYC).", "r²SCAN relaxation, in the main cell, 30 runs: 49 to 313 s each on 8 vCPUs (AMD EPYC, Intel Xeon).", "HSE06 band edges, in the primitive cell (4 atoms): 11 s on 32 vCPUs (AMD EPYC).", "r²SCAN band edges, in the primitive cell, 2 runs (4 atoms): 6 to 9 s each on 32 vCPUs (AMD EPYC).", "HSE06 relaxation, in the main cell, 27 runs: 6 to 27 s each on one H100.", "r²SCAN relaxation, in the large cell: 58 s on 32 vCPUs (AMD EPYC).", "r²SCAN relaxation, in the large cell, 3 runs: 6 to 12 s each on one H100."]}